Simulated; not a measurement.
{"series": "Loss of CF3 from Te(CF3)Z as a radical, in the gas", "what_changes": "the ligand Z, which stays", "about": "These values are gathered from the members' own records, and the series may have further members that aren't given here. A pair of members is compared in the methods that have both. The methods disagree on it if two put it in opposite orders, each by more than any stated margin, and it's otherwise too close to tell if one is within that margin. Signs are counted likewise. A percentage is null where the mean size is within the margin. Agreement between methods doesn't show that they're right.", "quantities": [{"quantity": "the reaction's enthalpy at 298 K, in kJ/mol", "methods_and_checks": ["Single points, in Gaussian bases, on PBE0-D3(BJ) structures, with shared vibrational and spin–orbit terms. CCSD(T) is in a triple-zeta basis, with MP2's correction to quadruple zeta. A member may never have been made. The check that follows covers only the members that are marked as within it. On 36 measured main-group bond enthalpies (nearly all to H, halogens or alkyls, and none of them to Ga or In), ωB97M-V is off by a mean of 10 kJ/mol (3.1%), and passes the marks that were set beforehand."], "members": [{"member": "TeH(CF3) (Z = H)", "note": "It's within the check. TeH has a degenerate ground state, whose spin–orbit lowering (about 22 kJ/mol to first order) is treated only roughly, and may be missed in part or wholly. Every method shares that error.", "ωB97M-V": 212.9, "PBE0-D3(BJ)": 203.1, "r²SCAN-D4": 197.2, "ωB97M(2)": 216.1, "CCSD(T)": 212.5}, {"member": "TeMe(CF3) (Z = Me)", "note": "It's within the check. TeMe has a degenerate ground state, whose spin–orbit lowering (about 22 kJ/mol to first order) is treated only roughly, and may be missed in part or wholly. Every method shares that error.", "ωB97M-V": 220.0, "PBE0-D3(BJ)": 208.1, "r²SCAN-D4": 202.9, "ωB97M(2)": 223.3, "CCSD(T)": 219.8}, {"member": "Te(CF3)2 (Z = CF3, trifluoromethyl)", "note": "It's within the check. Te(CF3) has a degenerate ground state, whose spin–orbit lowering (about 23 kJ/mol to first order) is treated only roughly, and may be missed in part or wholly. Every method shares that error.", "ωB97M-V": 211.1, "PBE0-D3(BJ)": 200.4, "r²SCAN-D4": 196.7, "ωB97M(2)": 214.5, "CCSD(T)": 210.6}, {"member": "Te(CF3)Cl (Z = Cl)", "note": "It's within the check. TeCl has a degenerate ground state, whose spin–orbit lowering (about 22 kJ/mol to first order) is treated only roughly, and may be missed in part or wholly. Every method shares that error.", "ωB97M-V": 201.7, "PBE0-D3(BJ)": 190.6, "r²SCAN-D4": 185.9, "ωB97M(2)": 204.8, "CCSD(T)": 201.8}], "agreement": {"margin": 4.0, "all methods": {"on_each_member's_sign": {"agree": 4, "disagree": 0}, "on_each_pair's_order": {"agree": 5, "disagree": 0, "too_close_to_tell": 1}}, "PBE0-D3(BJ) against ωB97M-V": {"on_each_member's_sign": {"agree": 4, "disagree": 0}, "on_each_pair's_order": {"agree": 5, "disagree": 0, "too_close_to_tell": 1}, "mean_difference": -10.9, "mean_absolute_difference_as_percent_of_the_mean_size": 5.1, "mean_absolute_difference_in_changes_between_members_as_percent_of_their_mean_size": 11.8}, "r²SCAN-D4 against ωB97M-V": {"on_each_member's_sign": {"agree": 4, "disagree": 0}, "on_each_pair's_order": {"agree": 5, "disagree": 0, "too_close_to_tell": 1}, "mean_difference": -15.8, "mean_absolute_difference_as_percent_of_the_mean_size": 7.4, "mean_absolute_difference_in_changes_between_members_as_percent_of_their_mean_size": 14.5}, "ωB97M(2) against ωB97M-V": {"on_each_member's_sign": {"agree": 4, "disagree": 0}, "on_each_pair's_order": {"agree": 5, "disagree": 0, "too_close_to_tell": 1}, "mean_difference": 3.25, "mean_absolute_difference_as_percent_of_the_mean_size": 1.5, "mean_absolute_difference_in_changes_between_members_as_percent_of_their_mean_size": 1.8}, "CCSD(T) against ωB97M-V": {"on_each_member's_sign": {"agree": 4, "disagree": 0}, "on_each_pair's_order": {"agree": 5, "disagree": 0, "too_close_to_tell": 1}, "mean_difference": -0.25, "mean_absolute_difference_as_percent_of_the_mean_size": 0.1, "mean_absolute_difference_in_changes_between_members_as_percent_of_their_mean_size": 3.5}}}, {"quantity": "the length of the bond that breaks, in Å", "methods_and_checks": ["Relaxed in PBE0-D3(BJ), in the DFT code. On 33 measured gas-phase bond lengths, PBE0-D3(BJ) is off by a mean of 0.009 Å (0.5%), and passes the marks that were set beforehand."], "members": [{"member": "TeH(CF3) (Z = H)", "PBE0-D3(BJ)": 2.173}, {"member": "TeMe(CF3) (Z = Me)", "PBE0-D3(BJ)": 2.167}, {"member": "Te(CF3)2 (Z = CF3, trifluoromethyl)", "PBE0-D3(BJ)": 2.179}, {"member": "Te(CF3)Cl (Z = Cl)", "PBE0-D3(BJ)": 2.179}]}]}